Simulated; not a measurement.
{"formula": "Ag2HfF6", "space_group": "P-62m", "property": "Bader charges", "method": {"name": "r²SCAN, with Bader's analysis of the density", "program": "our DFT code", "known_error": "In our tests on over 100 crystals, our DFT code's and VASP's mean charges of an element differed by 0.01 e in the median, and by about 0.3 e at most, in perchlorates, where our DFT code's match a calculation with all the electrons."}, "notes": ["A Bader charge is not an oxidation state: in a salt it's usually smaller, and in an alloy it also counts how the atoms share the space.", "Our own script averages the atoms' charges, and gives any maximum of the density on a bond between two like atoms of a non-metal or metalloid to those atoms.", "The values leave out spin–orbit coupling.", "The remaining notes are on the crystal's structure and ground state.", "r²SCAN puts Cu's and Ag's filled d levels too high, so such a compound's gap is typically 1 to 2 eV too narrow, and can close.", "With spin–orbit coupling a gap in r²SCAN is usually too narrow, so it needn't be nearer the real one than the gap without."], "caution": "The crystal's structure or ground state is in some doubt; see the notes after the results.", "structure": {"cell": {"a": 6.143, "c": 3.411}, "sites": [["Ag", "2c", "1/3", "2/3", 0], ["Hf", "1b", 0, 0, 0.5], ["F", "3f", 0.2279, 0, 0], ["F", "3g", 0.664, 0, 0.5]], "relaxed_in": "r²SCAN", "starting_structure": "a calculated one, made by putting other elements into a structure from the Materials Project or the Crystallography Open Database and relaxing it with the learned potential PET-OMat"}, "values": {"mean_charges_e": {"Ag": 0.82, "Hf": 2.9, "F": -0.76}, "mean_basin_volumes_Å3": {"Ag": 17.4, "Hf": 9.3, "F": 11.2}}, "ground_state": {"method": "r²SCAN", "program": "our DFT code", "energy_above_hull_meV_per_atom": 15, "magnetic_order": "none"}, "notes_on_the_results": {"notes": ["The remaining notes are on the crystal's structure and ground state.", "The crystal lies 15 meV per atom above another structure of this formula, one built by analogy with a form of K₂HfF₆, in space group C2/c."]}, "run_times": {"this_property": ["Our DFT code, r²SCAN single point with Bader charges (9 atoms, 396 k-points): 12 s on 4 vCPUs (AMD EPYC)."]}}